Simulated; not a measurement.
{"formula": "CsK2Mo3F12", "space_group": "R-3m", "property": "effective masses", "method": {"name": "r²SCAN+U without spin–orbit coupling or phonons, as the bare bands' conductivity masses, averaged over each edge's carriers at 300 K", "program": "The DFT code and BoltzTraP2 26.3.1"}, "notes": ["A carrier's mass is the harmonic mean over directions.", "The distance to the next band is the least at one k-point, among the states within 0.1 eV of the edge.", "The masses are averaged over magnetic domains.", "A density-of-states mass is that of one band with both spins which would hold as many carriers.", "The moments are held in their order, which a real crystal may have lost at 300 K. Another order, even of nearly the same energy, can halve or double a heavy mass.", "Values are capped at 50 mₑ. A heavier mass is only rough, and the interpolation's noise can make it far too light.", "These masses can depend strongly on the U, and with the same U two codes differed by a quarter in one of our tests. Real carriers in such a crystal may hop as small polarons, which are left out.", "Coordinates of k are in the reciprocal axes of the conventional cell.", "The remaining notes are on the crystal's structure and ground state.", "The gap in r²SCAN+U may be too narrow, but a U on Mo or W can also open a gap in a crystal that is really a metal.", "r²SCAN+U can choose the wrong magnetic order, or give one to a crystal that really has none."], "caution": "Some of these results are doubtful; see the notes after them.", "structure": {"cell": {"a": 7.812, "c": 19.211}, "sites": [["Cs", "3a", 0, 0, 0], ["K", "6c", 0, 0, 0.3622], ["Mo", "9d", 0.5, 0, 0.5], ["F", "18h", 0.1293, 0.8707, 0.1446], ["F", "18h", 0.1342, 0.8658, 0.7305]], "relaxed_in": "r²SCAN+U (U = 2.7 eV on Mo)", "starting_structure": "a calculated one from the Alexandria database"}, "values": {"electron_mass_mₑ": 1.6, "electron_masses_by_direction_mₑ": {"in the ab plane": 1.1, "along c": 34}, "electron_density_of_states_mass_mₑ": 1.6, "effective_density_of_conduction_states_at_300_K_per_cm3": 5.3e+19, "conduction_bottom_at": "Γ", "distance_to_the_next_conduction_band_of_its_spin_eV": 0.38, "distance_to_the_conduction_bottom_of_the_other_spin_eV": 0.12, "hole_mass_mₑ": 6.0, "hole_masses_by_direction_mₑ": {"in the ab plane": 4.1, "along c": "over 50"}, "hole_density_of_states_mass_mₑ": 6.9, "effective_density_of_valence_states_at_300_K_per_cm3": 4.6e+20, "valence_top_at": "zone-boundary point k = (0, 0.5, 1)", "distance_to_the_next_valence_band_of_its_spin_eV": 0.15, "distance_to_the_valence_top_of_the_other_spin_eV": 0.23}, "ground_state": {"method": "r²SCAN+U", "program": "dft", "energy_above_hull_meV_per_atom": 43, "magnetic_order": "ferrimagnetic", "kind_of_order_is_decided_in_this_method": false}, "notes_on_the_results": {"notes": ["Holes, whose edge lies at the zone-boundary point k = (0, 0.5, 1): 4.12 mₑ in the ab plane and 61 along c, with a harmonic mean of 5.97. Their density-of-states mass, that of one band with both spins which would hold as many carriers as all their valleys do, is 6.93 mₑ. At the edge's own wavevector, the next band of its spin lies 0.25 eV lower. Among the states within 0.1 eV of the edge, that vertical distance falls to about 0.15 eV. The other spin's edge lies about 0.23 eV lower.", "HSE06 puts the conduction bottom in the other spin, so the electrons' masses may differ from these.", "The remaining notes are on the crystal's structure and ground state.", "The magnetic order is undecided, since the lowest states are too close to rank with confidence.", "The gap depends on the order: in r²SCAN+U and on the same k-points, another state, with opposed spins and no net moment, has a gap that is 0.28 eV wider."], "on_the_method": {"known_error": "We have no test on magnets or on bands as narrow as its holes', whose masses depend strongly on the functional and the U, and whose real carriers often hop as small polarons."}}, "run_times": {"this_property": ["r²SCAN+U single point with band energies, 5 runs (18 atoms, 128 k-points, spin-polarised): from 40 s (bands at 60 k-points) to 1.7 min (bands at 320 k-points) on 16 vCPUs (Intel Xeon), summing to 5.8 min.", "BoltzTraP2, band interpolation and Boltzmann transport (18 atoms, 10 bands, 433 irreducible k-points): 8 s on 4 vCPUs (Intel Xeon).", "Together these used 93 vCPU-minutes."]}}